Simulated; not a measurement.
{"formula": "Ba2ScO3F", "space_group": "I4mm", "property": "Seebeck coefficient against doping and temperature", "of": {"carriers": "holes"}, "method": {"name": "Boltzmann equation at a constant relaxation time, on HSE06's bands with spin–orbit coupling, as our own script fitted them to its levels and r²SCAN's", "program": "The DFT code and BoltzTraP2 26.3.1", "known_error": "In our only tests with gaps over 1 eV in r²SCAN, on three oxides and TiCoSb, whose gaps reach 2.2 eV, it fell short of all 14 measured coefficients, typically by a third."}, "notes": ["BoltzTraP2 interpolated the bands from 129 k-points that symmetry leaves distinct, and misses further points near the edges by about 1 meV.", "Each mass is that of one parabolic band with as many holes and the same conductivity or Seebeck coefficient.", "While one sign of carrier conducts, the coefficient depends on how the relaxation time changes with energy, and not on its length. The second set of values has scattering in proportion to the density of states, which in doped crystals missed measurements by more, nearly always falling short, and sometimes had the wrong sign.", "Doping only moves the Fermi level in the static crystal's bands, which is crude at 10²¹ per cm³. Phonon drag and polarons are left out, and whether the crystal can be so doped or so heated isn't calculated.", "The remaining notes are on the crystal's structure and ground state.", "The gap in r²SCAN is typically 20 to 30% too narrow, by our tests."], "caution": "Some of these results are doubtful; see the notes after them.", "structure": {"cell": {"a": 4.148, "c": 13.523}, "sites": [["Ba", "2a", 0, 0, 0], ["Ba", "2a", 0, 0, 0.275], ["Sc", "2a", 0, 0, 0.6258], ["O", "2a", 0, 0, 0.4764], ["O", "4b", 0, 0.5, 0.1447], ["F", "2a", 0, 0, 0.8036]], "relaxed_in": "r²SCAN", "starting_structure": "a calculated one from the Materials Project"}, "values": {"net_doping_per_cm3": [1e+18, 1e+19, 1e+20, 1e+21], "seebeck_coefficient_microvolt_per_K": {"300 K": [646, 448, 250, 80], "600 K": [729, 530, 334, 154], "900 K": [786, 588, 390, 203]}, "seebeck_coefficient_with_scattering_by_density_of_states_microvolt_per_K": {"300 K": [628, 429, 231, 46], "600 K": [684, 485, 287, 93], "900 K": [725, 526, 328, 134]}, "seebeck_coefficient_by_axis_microvolt_per_K": {"a": {"300 K": [644, 446, 248, 76], "600 K": [724, 526, 329, 149], "900 K": [781, 582, 385, 198]}, "c": {"300 K": [796, 597, 395, 178], "600 K": [852, 653, 452, 236], "900 K": [865, 667, 468, 261]}}, "conductivity_over_relaxation_time_1e18_per_ohm_m_s": {"300 K": [0.012, 0.12, 1.2, 11], "600 K": [0.011, 0.11, 1.1, 9.8], "900 K": [0.0091, 0.091, 0.9, 8.3]}, "conductivity_over_relaxation_time_by_axis_1e18_per_ohm_m_s": {"a": {"300 K": [0.018, 0.18, 1.8, 15], "600 K": [0.016, 0.16, 1.5, 14], "900 K": [0.013, 0.13, 1.3, 12]}, "c": {"300 K": [0.00043, 0.0044, 0.049, 1.3], "600 K": [0.0012, 0.012, 0.13, 1.8], "900 K": [0.0017, 0.017, 0.17, 1.9]}}, "fermi_level_below_the_valence_band_top_eV": {"300 K": [-0.14, -0.08, -0.02, 0.09], "600 K": [-0.33, -0.21, -0.09, 0.07], "900 K": [-0.54, -0.36, -0.18, 0.02]}, "conductivity_mass_in_electron_masses": {"300 K": [2.3, 2.3, 2.3, 2.6], "600 K": [2.6, 2.6, 2.6, 2.9], "900 K": [3.1, 3.1, 3.1, 3.4]}, "seebeck_mass_in_electron_masses": {"300 K": [3.3, 3.2, 3.2, 2.8], "600 K": [3.1, 3.1, 3.1, 3.2], "900 K": [3.2, 3.2, 3.2, 3.3]}, "highest_power_factor_over_relaxation_time_1e10_W_per_m_K2_s": {"300 K": 9.0, "600 K": 23, "900 K": 34}, "doping_at_that_power_factor_per_cm3": {"300 K": 3e+20, "600 K": 1e+21, "900 K": 1e+21}, "seebeck_coefficient_at_that_power_factor_microvolt_per_K": {"300 K": 168, "600 K": 154, "900 K": 203}, "gap_of_these_bands_eV": 5.04}, "ground_state": {"method": "r²SCAN", "program": "dft", "energy_above_hull_meV_per_atom": 0, "magnetic_order": "none"}, "notes_on_the_results": {"notes": ["The bands are r²SCAN's, corrected by a fit to HSE06's own levels at 50 k-points. Near the edges the fit misses a point that is left out of it by about 4 meV, on average.", "The bands have a gap of 5.04 eV, against a gap of 4.02 eV in r²SCAN with spin–orbit coupling.", "Within 0.3 eV of their top, the valence bands have maxima at the zone-boundary point k = (0.5, 0.5, 0) (one valley), at the zone-boundary point k = (0, 0, 1) (one valley, 0.17 eV lower), at the zone-boundary point k = (0, 0, 1) (one valley, 0.24 eV lower) and at the zone-boundary point k = (0.5, 0.5, 0) (2 valleys, 0.30 eV lower). Here k is in the reciprocal axes of the conventional cell. Valleys with a barrier of under 15 meV between them count as one.", "The values without an axis are for grains of all orientations side by side. It can conduct under 5% as well along c as it does at best, so the coefficient there is of little use.", "The highest power factor is sought among the dopings of 10¹⁷ to 10²¹ per cm³ that give the coefficient the carriers' own sign, and leave the Fermi level within 0.5 eV of the gap. At 600 and 900 K it is still rising at one of those limits."]}, "run_times": {"this_property": ["r²SCAN+SOC single point with band energies, 2 runs (7 atoms, 72 k-points): 10 s (bands at 97 k-points) and 12 s (bands at 48 k-points) on 16 vCPUs (AMD EPYC).", "r²SCAN+SOC single point with band energies, 4 runs (7 atoms, 72 k-points): from 11 s (bands at 7 k-points) to 16 s (bands at 15 k-points) on 4 vCPUs (AMD EPYC), summing to 51 s.", "Gaussian-process model of a hybrid's correction to the bands, 3 runs: 1 to 2 s each on 4 vCPUs (Intel Xeon), summing to 4 s.", "HSE06+SOC single point with band energies, 2 runs (7 atoms, 75 k-points, light settings): 52 s (bands at 17 k-points) and 57 s (bands at 21 k-points) on 16 vCPUs (AMD EPYC).", "BoltzTraP2, band interpolation and Boltzmann transport (7 atoms, 16 bands, 129 irreducible k-points): 7 s on 4 vCPUs (Intel Xeon).", "BoltzTraP2, band interpolation and search for valleys (7 atoms, 16 bands, 129 irreducible k-points): 3 s on 4 vCPUs (Intel Xeon).", "Together these used 39 vCPU-minutes."]}}